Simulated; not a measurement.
{"formula": "Pb3MgBr8", "space_group": "R-3m", "property": "spin–orbit splittings at the band edges", "method": {"name": "r²SCAN with spin–orbit coupling", "program": "dft", "known_error": "In our tests on 11 semiconductors with no atom heavier than tellurium, r²SCAN's split-off energies were typically 5% under the measured ones (in Carrier and Wei, arXiv:cond-mat/0403409), while its gaps are usually too narrow, and its spin splittings have had only one test against measurement (Sakano et al., arXiv:1205.3005)."}, "notes": ["The bands, and so the gap, were made self-consistent with spin–orbit coupling, with no atom moved.", "The crystal has an inversion, which with time reversal keeps every level twofold, so no band's spins are split.", "The ground state's gap with the coupling is from another run, whose band edges were sought in another way.", "Coordinates of k are in the reciprocal axes of the conventional cell.", "The remaining notes are on the crystal's structure and ground state.", "Without spin–orbit coupling, the gap in r²SCAN+rVV10 of a halide of Tl or Pb is typically about 10% too narrow.", "With spin–orbit coupling a gap in r²SCAN+rVV10 is usually too narrow, so it needn't be nearer the real one than the gap without."], "structure": {"cell": {"a": 8.564, "c": 18.965}, "sites": [["Pb", "9d", 0.5, 0, 0.5], ["Mg", "3b", 0, 0, 0.5], ["Br", "6c", 0, 0, 0.2567], ["Br", "18h", 0.1498, 0.8502, 0.5828]], "relaxed_in": "r²SCAN+rVV10", "starting_structure": "a calculated one from the Alexandria database"}, "values": {"r²SCAN_gap_without_the_coupling_eV": 3.23, "r²SCAN_gap_with_the_coupling_eV": 2.72, "valence_top_at": "zone-boundary point k = (0, 0.5, 1)", "conduction_bottom_at": "near k = (0, 0, 1)", "valence_spin_splitting_meV": 0, "valence_spin_splitting_coefficient_α_eV_Å": 0, "conduction_spin_splitting_meV": 0, "conduction_spin_splitting_coefficient_α_eV_Å": 0}, "ground_state": {"method": "r²SCAN+rVV10", "program": "dft", "energy_above_hull_meV_per_atom": 48, "magnetic_order": "none"}, "notes_on_the_results": {"notes": ["Without the coupling, the valence edge at the zone-boundary point k = (0, 0.5, 1) has three levels within 196 meV. With it, the second pair of levels there lies 187 meV lower than the first, and the third 200 meV lower. The closest fit to one threefold level has a split-off energy of 18 meV. That doesn't count as a value, since unrelated levels can fit so small an energy by chance.", "Without the coupling, the conduction edge isn't a threefold level that lies clear of the other bands, so it gets no split-off energy."]}, "run_times": {"this_property": ["r²SCAN single point, 2 runs (12 atoms): 10 s (98 k-points) and 21 s (3×3×3 k-mesh) on 4 vCPUs (Intel Xeon).", "r²SCAN single point with band energies, 2 runs (12 atoms, 3×3×3 k-mesh): 12 s (bands at 36 k-points) and 41 s (bands at 17 k-points) on 4 vCPUs (Intel Xeon).", "r²SCAN+SOC single point with band energies (12 atoms, 3×3×3 k-mesh, with a search for the band edges over many further k-points): 8 s on 16 vCPUs (AMD EPYC).", "Together these used 7.7 vCPU-minutes."]}}